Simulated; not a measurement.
{"series": "Permittivity and gap: anatase TiO₂ with n times 1 Al for Ti and 1 F for O, in the lowest arrangement found, stress-free", "what_changes": "the share", "about": "These values are gathered from the members' own records, and the series may have further members that aren't given here. A pair of members is compared in the methods that have both. The methods disagree on it if two put it in opposite orders, each by more than any stated margin, and it's otherwise too close to tell if one is within that margin. Signs are counted likewise. A percentage is null where the mean size is within the margin. Agreement between methods doesn't show that they're right.", "quantities": [{"quantity": "1000 over the mean static permittivity", "methods_and_checks": [{"for": ["n = 0"], "about": "DFT in VASP at 0 K, in small ordered cells, from structures that the learned potential PET-MAD proposed. Each functional has its own relaxations. A ferroelectric cell's permittivity is that of one frozen domain. So a dopant or strain that makes it more polar can lower it here, and yet raise it at room temperature, by bringing the Curie point nearer. No such permittivity has a check against measurements. Of the checks against measurements that bear on such cells, r²SCAN+rVV10 passed 1 and missed 2, as the members' records say."}, {"for": ["n = 1 in 16 formula units, Ti₁₅AlO₃₁F", "n = 1 in 8 formula units, Ti₇AlO₁₅F", "n = 2 in 8 formula units, Ti₆Al₂O₁₄F₂"], "about": "DFT in VASP at 0 K, in small ordered cells, from structures that the learned potential PET-MAD proposed. Each functional has its own relaxations. A ferroelectric cell's permittivity is that of one frozen domain. So a dopant or strain that makes it more polar can lower it here, and yet raise it at room temperature, by bringing the Curie point nearer. No such permittivity has a check against measurements. Of the checks against measurements that bear on such cells, r²SCAN+rVV10 passed 1 and missed 3, as the members' records say. It missed the check of changes with doping and alloying. A doped cell is one arrangement in one shape of cell, either of which can decide the sign of a change."}], "members": [{"member": "n = 0", "r²SCAN+rVV10": 21.0, "PBEsol": 19.3, "LDA": 22.4}, {"member": "n = 1 in 16 formula units, Ti₁₅AlO₃₁F", "note": "By formal charges, its ions' shifts give a polarisation in µC/cm² of 3.9 in r²SCAN+rVV10, 4 in PBEsol and 3.7 in the LDA.", "r²SCAN+rVV10": 23.9, "PBEsol": 22.0, "LDA": 25.6}, {"member": "n = 1 in 8 formula units, Ti₇AlO₁₅F", "note": "By formal charges, its ions' shifts give a polarisation in µC/cm² of 7.6 in r²SCAN+rVV10, 7.7 in PBEsol and 7.1 in the LDA.", "r²SCAN+rVV10": 25.5, "PBEsol": 23.1, "LDA": 27.7}, {"member": "n = 2 in 8 formula units, Ti₆Al₂O₁₄F₂", "note": "As the cell repeats, its added Al atoms form endless sheets of sites under 4 Å apart.", "r²SCAN+rVV10": 34.1, "PBEsol": 31.4, "LDA": 35.6}], "agreement": {"margin": 0.5, "all methods": {"on_each_member's_sign": {"agree": 4, "disagree": 0}, "on_each_pair's_order": {"agree": 6, "disagree": 0}}, "PBEsol against r²SCAN+rVV10": {"on_each_member's_sign": {"agree": 4, "disagree": 0}, "on_each_pair's_order": {"agree": 6, "disagree": 0}, "mean_difference": -2.17, "mean_absolute_difference_as_percent_of_the_mean_size": 8.3, "mean_absolute_difference_in_changes_between_members_as_percent_of_their_mean_size": 8.6}, "LDA against r²SCAN+rVV10": {"on_each_member's_sign": {"agree": 4, "disagree": 0}, "on_each_pair's_order": {"agree": 6, "disagree": 0}, "mean_difference": 1.7, "mean_absolute_difference_as_percent_of_the_mean_size": 6.5, "mean_absolute_difference_in_changes_between_members_as_percent_of_their_mean_size": 6.4}}}, {"quantity": "the permittivity between fields of ±1 MV/cm along the most polarisable axis", "methods_and_checks": [{"for": ["n = 0"], "about": "DFT in VASP at 0 K, in small ordered cells, from structures that the learned potential PET-MAD proposed. Each functional has its own relaxations. Of the checks against measurements that bear on such cells, r²SCAN+rVV10 passed none and missed 1, as the members' records say."}, {"for": ["n = 1 in 16 formula units, Ti₁₅AlO₃₁F", "n = 1 in 8 formula units, Ti₇AlO₁₅F", "n = 2 in 8 formula units, Ti₆Al₂O₁₄F₂"], "about": "DFT in VASP at 0 K, in small ordered cells, from structures that the learned potential PET-MAD proposed. Each functional has its own relaxations. Of the checks against measurements that bear on such cells, r²SCAN+rVV10 passed none and missed 1, as the members' records say. A doped cell is one arrangement in one shape of cell, either of which can decide the sign of a change."}], "members": [{"member": "n = 0", "r²SCAN+rVV10": 57.3, "PBEsol": 62.6, "LDA": 53.1}, {"member": "n = 1 in 16 formula units, Ti₁₅AlO₃₁F", "r²SCAN+rVV10": 50.4, "PBEsol": 55.1, "LDA": 46.4}, {"member": "n = 1 in 8 formula units, Ti₇AlO₁₅F", "r²SCAN+rVV10": 47.5, "PBEsol": 53.4, "LDA": 42.9}, {"member": "n = 2 in 8 formula units, Ti₆Al₂O₁₄F₂", "note": "As the cell repeats, its added Al atoms form endless sheets of sites under 4 Å apart.", "r²SCAN+rVV10": 36.8, "PBEsol": 39.8, "LDA": 34.8}], "agreement": {"margin": 1.6, "all methods": {"on_each_member's_sign": {"agree": 4, "disagree": 0}, "on_each_pair's_order": {"agree": 6, "disagree": 0}}, "PBEsol against r²SCAN+rVV10": {"on_each_member's_sign": {"agree": 4, "disagree": 0}, "on_each_pair's_order": {"agree": 6, "disagree": 0}, "mean_difference": 4.73, "mean_absolute_difference_as_percent_of_the_mean_size": 9.8, "mean_absolute_difference_in_changes_between_members_as_percent_of_their_mean_size": 14.4}, "LDA against r²SCAN+rVV10": {"on_each_member's_sign": {"agree": 4, "disagree": 0}, "on_each_pair's_order": {"agree": 6, "disagree": 0}, "mean_difference": -3.7, "mean_absolute_difference_as_percent_of_the_mean_size": 7.7, "mean_absolute_difference_in_changes_between_members_as_percent_of_their_mean_size": 12.4}}}, {"quantity": "the gap, in eV", "methods_and_checks": [{"for": ["n = 0"], "about": "DFT in VASP at 0 K, in small ordered cells, from structures that the learned potential PET-MAD proposed. Each functional has its own relaxations, but for the hybrids and any G₀W₀, which are on the r²SCAN+rVV10 structures. Of the checks against measurements that bear on such cells, HSE06 passed 1 and missed none, as the members' records say."}, {"for": ["n = 1 in 16 formula units, Ti₁₅AlO₃₁F", "n = 1 in 8 formula units, Ti₇AlO₁₅F", "n = 2 in 8 formula units, Ti₆Al₂O₁₄F₂"], "about": "DFT in VASP at 0 K, in small ordered cells, from structures that the learned potential PET-MAD proposed. Each functional has its own relaxations, but for the hybrids and any G₀W₀, which are on the r²SCAN+rVV10 structures. Of the checks against measurements that bear on such cells, HSE06 passed 1 and missed none, as the members' records say. A doped cell is one arrangement in one shape of cell, either of which can decide the sign of a change."}], "members": [{"member": "n = 0", "r²SCAN+rVV10": 2.55, "PBEsol": 2.14, "LDA": 2.11, "HSE06": 3.69, "dielectric-dependent hybrid": 3.5, "G₀W₀": 3.91}, {"member": "n = 1 in 16 formula units, Ti₁₅AlO₃₁F", "r²SCAN+rVV10": 2.56, "PBEsol": 2.16, "LDA": 2.14, "HSE06": 3.72, "dielectric-dependent hybrid": 3.61}, {"member": "n = 1 in 8 formula units, Ti₇AlO₁₅F", "r²SCAN+rVV10": 2.53, "PBEsol": 2.13, "LDA": 2.1, "HSE06": 3.7, "dielectric-dependent hybrid": 3.67}, {"member": "n = 2 in 8 formula units, Ti₆Al₂O₁₄F₂", "note": "As the cell repeats, its added Al atoms form endless sheets of sites under 4 Å apart.", "r²SCAN+rVV10": 2.54, "PBEsol": 2.12, "LDA": 2.06, "HSE06": 3.71, "dielectric-dependent hybrid": 3.84}], "agreement": {"margin": 0.02, "all methods": {"on_each_member's_sign": {"agree": 4, "disagree": 0}, "on_each_pair's_order": {"agree": 0, "disagree": 4, "too_close_to_tell": 2}}, "PBEsol against r²SCAN+rVV10": {"on_each_member's_sign": {"agree": 4, "disagree": 0}, "on_each_pair's_order": {"agree": 1, "disagree": 0, "too_close_to_tell": 5}, "mean_difference": -0.407, "mean_absolute_difference_as_percent_of_the_mean_size": 16.0, "mean_absolute_difference_in_changes_between_members_as_percent_of_their_mean_size": null}, "LDA against r²SCAN+rVV10": {"on_each_member's_sign": {"agree": 4, "disagree": 0}, "on_each_pair's_order": {"agree": 1, "disagree": 0, "too_close_to_tell": 5}, "mean_difference": -0.442, "mean_absolute_difference_as_percent_of_the_mean_size": 17.4, "mean_absolute_difference_in_changes_between_members_as_percent_of_their_mean_size": null}, "HSE06 against r²SCAN+rVV10": {"on_each_member's_sign": {"agree": 4, "disagree": 0}, "on_each_pair's_order": {"agree": 0, "disagree": 0, "too_close_to_tell": 6}, "mean_difference": 1.16, "mean_absolute_difference_as_percent_of_the_mean_size": 45.6, "mean_absolute_difference_in_changes_between_members_as_percent_of_their_mean_size": null}, "dielectric-dependent hybrid against r²SCAN+rVV10": {"on_each_member's_sign": {"agree": 4, "disagree": 0}, "on_each_pair's_order": {"agree": 0, "disagree": 1, "too_close_to_tell": 5}, "mean_difference": 1.11, "mean_absolute_difference_as_percent_of_the_mean_size": 43.6, "mean_absolute_difference_in_changes_between_members_as_percent_of_their_mean_size": null}}}]}